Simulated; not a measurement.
{"formula": "SrNiBi2", "space_group": "C2/m", "property": "relaxed structure and formation energy", "method": {"name": "r²SCAN+rVV10", "program": "dft"}, "notes": ["A learned potential took the relaxation's first steps, and DFT finished it. No distortion of lower symmetry was looked for, except any that an order of spins or orbitals brings, so the crystal may be unstable against one.", "The values with spin–orbit coupling rest on a further run, with no atom moved. All the others leave it out. In our tests on four compounds of Pb, formation energies lay 0.12 eV per atom below measured enthalpies on average without the coupling, and 0.03 below with it.", "The hull is built from a list of measured and predicted phases of these elements, in the same method. Most of those were relaxed by a learned potential and then loosely by DFT, which in a few left the potential's cell as it was.", "In our tests the cohesive energies of 22 transition metals missed by 0.4 eV per atom on average, and a compound carries its elements' errors in proportion.", "Without spin–orbit coupling, which lowers free atoms of Tl, Pb, Bi and Po, the cohesive energy is too high.", "The states at the Fermi level are averaged over about 0.1 eV.", "A label such as Bi1 counts that element's sites, in the structure's order.", "Our list of phases has no other structure of this formula, so none was compared."], "values": {"formation_energy_eV_per_atom": -0.468, "energy_above_hull_meV_per_atom": 76, "cohesive_energy_eV_per_atom": 3.46, "band_gap_eV": 0.0, "states_at_fermi_level_per_eV_per_atom": 0.59, "unenhanced_sommerfeld_coefficient_mJ_per_K2_per_mol_of_atoms": 1.39, "density_g_per_cm3": 8.62, "volume_Å3_per_atom": 27.17, "magnetic_order": "none", "formation_energy_with_spin_orbit_eV_per_atom": -0.448, "band_gap_with_spin_orbit_eV": 0.0, "states_at_fermi_level_with_spin_orbit_per_eV_per_atom": 0.72, "dimensions_of_bonding": 3, "is_polar": false, "nearest_neighbours_Å": {"Ni–Bi": 2.59, "Bi–Bi": 3.23, "Sr–Ni": 3.23}, "neighbours": {"Sr": "4 Ni (2 at 3.23 and 2 at 3.63 Å) and 8 Bi at 3.39 to 3.60 Å [1 more Bi at 3.77 Å]", "Ni": "4 Bi (2 at 2.59 and 2 at 2.65 Å), 1 Ni at 2.66 Å and 4 Sr (2 at 3.23 and 2 at 3.63 Å) [2 more Ni at 3.28 Å]", "Bi1": "4 Bi (2 at 3.23 and 2 at 3.25 Å) and 4 Sr (2 at 3.48 and 2 at 3.50 Å)", "Bi2": "4 Ni (2 at 2.59 and 2 at 2.65 Å) and 4 Sr (1 at 3.39, 2 at 3.51 and 1 at 3.60 Å) [1 more Sr at 3.77 Å]"}, "lowest_mixture_of_other_formulas": [{"formula": "SrBi2", "space_group": "P2_1/m", "share_of_atoms": 0.75, "formation_energy_eV_per_atom": -0.726, "structure_is_by_analogy": true}, {"formula": "Ni", "share_of_atoms": 0.25}], "energy_above_that_mixture_meV_per_atom": 76}, "structure": {"cell": {"a": 6.463, "b": 6.493, "c": 10.767, "beta": 105.84}, "sites": [["Sr", "4i", 0.1187, 0, 0.7543], ["Ni", "4g", 0, 0.2046, 0], ["Bi", "4f", 0.25, 0.25, 0.5], ["Bi", "4i", 0.3408, 0, 0.1168]], "relaxed_in": "r²SCAN+rVV10", "before_relaxation": {"source": "a calculated one from the Alexandria database", "space_group": "C2/m", "cell": {"a": 6.576, "b": 6.625, "c": 10.794, "beta": 105.92}, "sites": [["Sr", "4i", 0.1183, 0, 0.7545], ["Ni", "4g", 0, 0.2014, 0], ["Bi", "4f", 0.25, 0.25, 0.5], ["Bi", "4i", 0.3439, 0, 0.1167]]}}, "notes_on_the_results": {"notes": ["The formation energy is relative to fcc Sr (ferromagnetic in r²SCAN+rVV10, unlike the real metal; the moments lower that metal by about 8 meV per Sr atom), ferromagnetic fcc Ni and rhombohedral Bi.", "No lower state came from starting with parallel or opposed spins."], "on_the_method": {"known_error": "On compounds with a large volume per atom in our tests, it missed measured formation enthalpies by 0.06 eV per atom and volumes by 1.7% on average. Its competing phases and elements may have used any of our builds. Put on one zero, their energies agreed within 0.13 meV per atom in nine of ten, but about one magnetic run in fifty ended in another state."}}, "run_times": {"relaxation_and_ground_state": ["The learned potential PET-OMat, first guess at the structure, which DFT may not use (8 atoms): 11 s on 4 vCPUs (AMD EPYC).", "r²SCAN+rVV10 single point, 3 runs (8 atoms): from 12 s (144 k-points, light settings) to 16 s (192 k-points, light settings) on 4 vCPUs (AMD EPYC), summing to 42 s.", "r²SCAN+rVV10 single point, 9 runs: from 7 s (8 atoms, 144 k-points, spin-polarised, light settings) to 20 s (16 atoms, 96 k-points, spin-polarised, light settings) on 16 vCPUs (AMD EPYC), summing to 1.8 min.", "r²SCAN+rVV10 relaxation (8 atoms, 180 k-points, 5 steps): 14 s on 16 vCPUs (AMD EPYC).", "r²SCAN+rVV10 single point with band energies (8 atoms, 192 k-points, bands at 287 k-points): 21 s on 16 vCPUs (AMD EPYC).", "r²SCAN+rVV10 single point with density of states (8 atoms, 120 k-points, 960-point k-mesh for the density of states): 22 s on 16 vCPUs (AMD EPYC).", "r²SCAN+rVV10+SOC single point with density of states (8 atoms, 120 k-points, 960-point k-mesh for the density of states): 48 s on 16 vCPUs (AMD EPYC).", "Together these used 60 vCPU-minutes."]}}